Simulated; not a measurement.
{"formula": "Rh3Pd2", "space_group": "R-3m", "property": "Bader charges", "method": {"name": "r²SCAN, with Bader's analysis of the density", "program": "our DFT code", "known_error": "In our tests on over 100 crystals, our DFT code's and VASP's mean charges of an element differed by 0.01 e in the median, and by about 0.3 e at most, in perchlorates, where our DFT code's match a calculation with all the electrons."}, "notes": ["A Bader charge is not an oxidation state: in a salt it's usually smaller, and in an alloy it also counts how the atoms share the space.", "Our own script averages the atoms' charges, and gives any maximum of the density on a bond between two like atoms of a non-metal or metalloid to those atoms.", "Electrons between the atoms, as in an electride, count as an atom's unless the density has a maximum there."], "values": {"mean_charges_e": {"Rh": 0.03, "Pd": -0.04}, "mean_basin_volumes_Å3": {"Rh": 13.9, "Pd": 14.6}}, "structure": {"cell": {"a": 2.717, "c": 33.276}, "sites": [["Rh", "3a", 0, 0, 0], ["Rh", "6c", 0, 0, 0.3976], ["Pd", "6c", 0, 0, 0.2013]], "relaxed_in": "r²SCAN", "starting_structure": "a calculated one from the Alexandria database"}, "ground_state": {"method": "r²SCAN", "program": "our DFT code", "energy_above_hull_meV_per_atom": 30, "magnetic_order": "none"}, "run_times": {"this_property": ["Our DFT code, r²SCAN single point with Bader charges (5 atoms, 1,568 k-points): 17 s on 4 vCPUs (AMD EPYC)."]}}